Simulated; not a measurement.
{"formula": "Ca8Ir2Sn", "space_group": "C2", "property": "relaxed structure and formation energy", "method": {"name": "r²SCAN", "program": "our DFT code", "known_error": "On alloys and other crystals with few anions or none in our tests, it missed measured formation enthalpies by 0.05 eV per atom and volumes by 1.5% on average. Its competing phases and elements may have used any of our builds. Put on one zero, their energies agreed within 0.13 meV per atom in nine of ten, but about one magnetic run in fifty ended in another state."}, "notes": ["A learned potential took the relaxation's first steps, and DFT finished it. No distortion of lower symmetry was looked for, except any that an order of spins or orbitals brings, so the crystal may be unstable against one.", "The values with spin–orbit coupling rest on a further run, with no atom moved. All the others leave it out. In our tests on six compounds, our DFT code and VASP differed by 0.01 eV per atom on average in the coupling's effect on the formation energy.", "The hull is built from a list of measured and predicted phases of these elements, in the same method. Most of those were relaxed by a learned potential and then loosely by DFT, which in a few left the potential's cell as it was.", "In our tests the cohesive energies of 22 transition metals missed by 0.4 eV per atom on average, and a compound carries its elements' errors in proportion.", "The states at the Fermi level are averaged over about 0.1 eV.", "A label such as Ca1 counts that element's sites, in the structure's order.", "The formation energy is relative to fcc Ca, fcc Ir and grey Sn.", "Our list of phases has no other structure of this formula, so none was compared.", "r²SCAN puts grey tin, the reference for Sn, about 0.1 eV per atom too far below white tin, the metal (against the real difference in Mehl et al., arXiv:2010.07168). So a metal's formation energy can be about 0.1 eV too high for each Sn atom, as our fit to measured intermetallics also finds, with a wide scatter. That changes its energy above the hull only where elemental Sn is a competing phase."], "values": {"formation_energy_eV_per_atom": -0.357, "energy_above_hull_meV_per_atom": 89, "cohesive_energy_eV_per_atom": 3.46, "band_gap_eV": 0.0, "states_at_fermi_level_per_eV_per_atom": 0.53, "unenhanced_sommerfeld_coefficient_mJ_per_K2_per_mol_of_atoms": 1.24, "density_g_per_cm3": 3.95, "volume_Å3_per_atom": 31.45, "magnetic_order": "none", "formation_energy_with_spin_orbit_eV_per_atom": -0.339, "band_gap_with_spin_orbit_eV": 0.0, "states_at_fermi_level_with_spin_orbit_per_eV_per_atom": 0.53, "dimensions_of_bonding": 3, "is_polar": true, "nearest_neighbours_Å": {"Ca–Ir": 2.87, "Ca–Sn": 3.14}, "neighbours": {"Ca1": "2 Ir at 3.02 and 3.15 Å, 1 Sn at 3.15 Å and 8 Ca at 3.43 to 4.02 Å", "Ca2": "2 Ir at 2.95 and 3.02 Å, 1 Sn at 3.25 Å and 7 Ca (1 at 3.27 and 6 at 3.69 to 3.88 Å)", "Ca3": "2 Ir at 2.87 and 3.00 Å, 1 Sn at 3.14 Å and 7 Ca at 3.27 to 3.76 Å", "Ca4": "2 Ir at 2.89 and 3.00 Å (163° apart), 1 Sn at 3.35 Å and 8 Ca at 3.61 to 3.77 Å", "Ir1 and Ir2": "8 Ca at 2.87 to 3.15 Å", "Sn": "8 Ca at 3.14 to 3.35 Å"}, "lowest_mixture_of_other_formulas": [{"formula": "Ca3Ir", "space_group": "Pnma", "share_of_atoms": 0.727, "formation_energy_eV_per_atom": -0.327, "structure_is_from": "Alexandria"}, {"formula": "Ca2Sn", "space_group": "Pnma", "share_of_atoms": 0.273, "formation_energy_eV_per_atom": -0.766, "structure_is_from": "the Materials Project"}], "energy_above_that_mixture_meV_per_atom": 89}, "structure": {"cell": {"a": 9.221, "b": 13.581, "c": 6.721, "beta": 124.71}, "sites": [["Ca", "4c", 0.1057, 0, 0.3084], ["Ca", "4c", 0.1534, 0.3689, 0.8996], ["Ca", "4c", 0.2045, 0.642, 0.0151], ["Ca", "4c", 0.2104, 0.7482, 0.5155], ["Ir", "2a", 0, 0.1948, 0], ["Ir", "2a", 0, 0.8169, 0], ["Sn", "2b", 0, 0.5438, 0.5]], "relaxed_in": "r²SCAN", "before_relaxation": {"source": "a calculated one from the Alexandria database", "space_group": "C2", "cell": {"a": 9.239, "b": 13.623, "c": 6.711, "beta": 124.45}, "sites": [["Ca", "4c", 0.1045, 0, 0.3081], ["Ca", "4c", 0.1539, 0.3678, 0.9014], ["Ca", "4c", 0.2041, 0.6396, 0.0188], ["Ca", "4c", 0.2094, 0.7484, 0.5154], ["Ir", "2a", 0, 0.1925, 0], ["Ir", "2a", 0, 0.8163, 0], ["Sn", "2b", 0, 0.5434, 0.5]]}}, "notes_on_the_results": {"notes": ["No moments survive from a start with parallel spins."]}, "run_times": {"relaxation_and_ground_state": ["The learned potential PET-MAD, first guess at the structure, which DFT may not use (11 atoms): 9 s on 4 vCPUs (AMD EPYC).", "Our DFT code, r²SCAN single point, 2 runs (11 atoms): 35 s (90 k-points, light settings) and 1.8 min (36 k-points, spin-polarised) on 4 vCPUs (Intel Xeon).", "Our DFT code, r²SCAN single point, 2 runs (11 atoms): 14 s (90 k-points, spin-polarised, light settings) and 16 s (288 k-points) on 16 vCPUs (AMD EPYC).", "Our DFT code, r²SCAN relaxation (11 atoms, 120 k-points, 4 steps): 29 s on 16 vCPUs (Intel Xeon).", "Our DFT code, r²SCAN single point with band energies (11 atoms, 120 k-points, bands at 200 k-points): 26 s on 16 vCPUs (AMD EPYC).", "Our DFT code, r²SCAN single point with density of states (11 atoms, 60 k-points, 480-point k-mesh for the density of states): 48 s on 16 vCPUs (Intel Xeon).", "Our DFT code, r²SCAN+SOC single point with density of states (11 atoms, 60 k-points, 480-point k-mesh for the density of states): 62 s on 16 vCPUs (AMD EPYC).", "Together these used 62 vCPU-minutes."]}}